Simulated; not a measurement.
{"fragment": "Ti(CH3C(CH3)O)", "formula": "TiC3H6O", "face": "C49-TiSi₂(021)", "about": "Part of a network of reactions for the thermal atomic layer deposition of TiSi2 on itself. The slab was cut from the crystal at rev-vdW-DF2's lattice (a = 3.537, b = 13.585, c = 3.572 Å), and is 8.6 Å thick, with its lowest 56% of atoms held and Si outermost. In rev-vdW-DF2 it had the lowest surface energy, by only 0.1%, of 34 endings of 9 low-index faces that aren't polar, each in its smallest cell, at chemical potentials midway between those of the film's equilibria with its two neighbouring solids. In rev-vdW-DF2's tests of this slab with Cl, CO and an adatom, a finer k-mesh than the energies' moved an energy of adsorption by up to 0.010 eV (0.7%), a wider cell (where the site was the same) by 0.01 eV (0.8%), and more held layers by 0.04 eV (3.3%), where the percentages are of those energies' mean size. By rev-vdW-DF2's static energies this ending would take up more Si even at the film's Si-poor limit, so a lone fragment here binds to a face that would probably be partly covered. The solid TiSi2 of a cycle's reactions is the usual form, against which this one's static energy is -0.015 eV an atom in rev-vdW-DF2. The film is taken to be this form of the crystal, though it may grow in another, or be amorphous.", "method": "Plane-wave PAW DFT. rev-vdW-DF2 made the structures and vibrations, from starts that learned potentials proposed, and r²SCAN+rVV10, optB88-vdW and RPBE are single points on those structures. optB88-vdW is close kin to rev-vdW-DF2, so their agreement shows little, and RPBE has no dispersion, so it binds large fragments too weakly. A star marks what is adsorbed. Each fragment is alone in its cell on a clean face, where a film that grows is crowded and rough. Energies are electronic, with no zero-point energy unless they say so. The slab is Ti30Si60, with its lowest 50 atoms held, in a cell of 1.36 nm² by 27.5 Å, with a dipole correction. Its k-mesh is 2×2 shifted for structures and 3×3 for energies, which are extrapolated from a Gaussian smearing of 0.2 eV. Each energy had a search for lower electronic states. rev-vdW-DF2's also tested for a magnet, and the other methods have spin only where it found one. Free molecules and solids were relaxed in rev-vdW-DF2 too, in cells and meshes of their own, and each method has one cutoff for them and the slab. Atoms count as bonded within 1.22 times the sum of their covalent radii plus 0.1 Å, and hollows of different stacking aren't told apart. Wavenumbers are with the slab held still, so by the reduced mass the stretch of a bond to one of its atoms is too low, by up to about half where that atom is much the lighter.", "search": "The learned potential PET-MAD relaxed 112 starts, which were made by docking it at random sites. It then tried 96 changes to the lowest. Another learned potential relaxed 144 more starts. DFT relaxed 4 of the proposed structures.", "known_errors": ["Against 9 binding energies of H, O and small molecules on Ru, Rh and Ir, derived from measurements, the mean absolute error was 0.33 eV (29% of the mean size) in rev-vdW-DF2, 0.49 (43%) in r²SCAN+rVV10, 0.33 (29%) in optB88-vdW and 0.29 (25%) in RPBE. In rev-vdW-DF2, all of them were too strong. RPBE's error is mostly that of NH₃ and two alkanes, which it binds too weakly or not at all. In rev-vdW-DF2, 7 differences between them of over 0.2 eV (0.61 on average) were 25% off, and 100% had the right sign. So rev-vdW-DF2 missed our pass mark (0.2 eV and 25%, with differences under 50% off and 85% right in sign). Trends between faces are barely tested. No measured case had a halogen, a precursor or a large ligand, or was on Mo or a compound.", "In all 26 whole reactions that were checked against tabulated enthalpies (of metal halides, carbonyls and RuO₄), all four methods put the way from the gaseous precursor to the film too far uphill, by a mean 1.6 to 1.9 eV a molecule (47% to 57% of the mean size). Their spread doesn't show this error, and how it's shared among the steps is unknown.", "A random 75 early fragments were searched again, about three times as hard and from another seed. In rev-vdW-DF2 that found a state over 0.1 eV lower (3% of a mean formation energy) in 6 of them, by at most 0.8 eV. The larger ones among them had had about 50 to 65 starts on PET-MAD, where later ones have 112."], "first_starts_that_became_something_else_on_PET-MAD": {"Ti* + CH3C(CH3)O*": 2}, "formation_energy_eV": {"reaction": "Ti(solid) + 3 CH4(g) + H2O(g) → Ti(CH3C(CH3)O)* + 4 H2(g)", "rev-vdW-DF2": 0.2, "r²SCAN+rVV10": 0.31, "optB88-vdW": 0.12, "RPBE": 1.34, "range": "1.22 eV, 248% of their mean size (0.19 eV without RPBE)", "signs": "agree"}, "in_rev-vdW-DF2": {"bonded": "Ti to 4 Si and 2 Ti; C to 1 Si", "bonds_to_the_slab_Å": {"Ti1–Si(s)": [2.56, 2.56, 2.7, 2.8], "Ti1–Ti(s)": [2.84, 2.85], "C6–Si(s)": [1.99]}, "own_bonds_Å": {"C2–C6": 1.52, "C6–C7": 1.52, "Ti1–O11": 1.83, "C6–O11": 1.45}, "bader_charge_e": 0.25, "bader_charges_e": {"Ti1": 1.29, "C2": 0.03, "C6": -0.07, "C7": 0.03, "O11": -1.05}, "work_function_eV": {"clean": 4.95, "with_it": 4.69}, "d_band_centre_of_the_bonded_atoms_when_clean_eV": 1.01, "largest_move_of_a_slab_atom_Å": 0.22, "poses_and_their_eV_above_it_on_the_structures_mesh": [["Ti to 4 Si and 2 Ti; C to 1 Si", 0.0], ["Ti to 3 Si and 3 Ti; C to 1 Si; O to 1 Ti", 0.17], ["Ti to 4 Si and 2 Ti", 0.33], ["Ti to 4 Si and 2 Ti", 0.48]], "structure_Å": "Ti1 0.00 0.00 0.75; C2 1.10 3.15 2.85; H3 0.14 3.43 2.40; H4 0.94 2.93 3.92; H5 1.79 4.00 2.76; C6 1.69 1.92 2.17; C7 2.97 1.47 2.84; H8 3.75 2.24 2.74; H9 2.79 1.28 3.91; H10 3.35 0.54 2.39; O11 0.72 0.84 2.20; Si(s) -0.41 -0.47 -1.88; Ti(s) -0.56 2.09 -1.10; Ti(s) 2.15 -0.26 -1.11; Si(s) -2.34 0.13 -0.27; Si(s) 0.46 -2.30 -0.27; Si(s) 1.80 2.07 0.18"}, "run_times": ["a search for a fragment's poses with the learned potential PET-MAD (101 atoms): 935 s on 16 vCPUs (Intel Xeon).", "relaxations with a learned potential, and not DFT (101 atoms): 25 s on one shared H100.", "rev-vdW-DF2 relaxation of a slab, 5 runs (90 to 101 atoms): 52 to 425 s each on 16 vCPUs (AMD EPYC, Intel Xeon).", "rev-vdW-DF2 single point on a slab, with a search for lower electronic states, 3 runs (90 to 101 atoms): 22 to 419 s each on 16 vCPUs (AMD EPYC).", "r²SCAN+rVV10 single point on a slab, with a search for lower electronic states, 2 runs (90 to 101 atoms): 124 to 195 s each on 16 vCPUs (AMD EPYC).", "optB88-vdW single point on a slab, with a search for lower electronic states, 2 runs (90 to 101 atoms): 68 to 219 s each on 16 vCPUs (Intel Xeon).", "RPBE single point on a slab, with a search for lower electronic states, 2 runs (90 to 101 atoms): 38 to 138 s each on 16 vCPUs (AMD EPYC, Intel Xeon).", "rev-vdW-DF2 force constants of an adsorbate by finite differences in the DFT code, 2 runs (101 atoms): 580 to 1,827 s each on 16 vCPUs (AMD EPYC, Intel Xeon)."]}